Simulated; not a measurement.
{"formula": "NaW2O5(AsO4)", "space_group": "P2_12_12_1", "property": "point defect", "of": {"defect": "interstitial W"}, "method": {"name": "HSE06 supercell at one k-point, with the atoms held where r²SCAN left them after a search in PBEsol, and corrected for its size", "program": "VASP 6.6.1, with our DFT code for the band gap and the permittivities, and pydefect 0.10.1 for the correction"}, "notes": ["Charges from +6 to +2 were calculated, in a supercell of 104 atoms whose images lie 9.8 Å apart. There, at one mean-value k-point, away from Γ, VASP relaxed 15 defect structures with PBEsol, and then, with r²SCAN, the best at each charge that the defect held. A relaxation stops, often at its first step in the second functional, once it is predicted to gain under 4 meV more in the first or 8 meV in the second, and that gain is counted. One that runs out of steps may have up to 50 meV left. The size correction (after Kumagai and Oba) uses a static permittivity of 14 to 114 by axis.", "Each charge's spin was chosen at a k-point that splits degenerate levels, and in PBEsol unless another came close there, so a higher one may be the true one. Only its likeliest places were calculated, so a lower one may have been missed. Only the nearest neighbours are listed, so longer bonds may be left out.", "In such a compound of W, HSE06's gap may be too wide as well as too narrow, and the levels' depths err with it.", "The remaining notes are on the crystal's structure and ground state.", "The gap in r²SCAN is typically 20 to 30% too narrow, by our tests."], "caution": "Some of these results are doubtful; see the notes after them.", "values": {"host_band_gap_eV": 3.22, "stable_charges": null, "transition_levels": [{"charges": "+6/+5", "above_valence_band_eV": null, "below_conduction_band_eV": null}, {"charges": "+5/+4", "above_valence_band_eV": null, "below_conduction_band_eV": null}, {"charges": "+4/+3", "above_valence_band_eV": null, "below_conduction_band_eV": null}, {"charges": "+3/+2", "above_valence_band_eV": null, "below_conduction_band_eV": null}, {"charges": "+2/+1", "above_valence_band_eV": null, "below_conduction_band_eV": null}, {"charges": "+1/0", "above_valence_band_eV": null, "below_conduction_band_eV": null}]}, "structure": {"cell": {"a": 4.91, "b": 8.693, "c": 16.613}, "sites": [["Na", "4a", 0.18, 0.0179, 0.3908], ["W", "4a", 0.1116, 0.1091, 0.6547], ["W", "4a", 0.1389, 0.6178, 0.4567], ["As", "4a", 0.1308, 0.2292, 0.2293], ["O", "4a", 0.0131, 0.2709, 0.1381], ["O", "4a", 0.048, 0.7514, 0.8991], ["O", "4a", 0.1048, 0.649, 0.7457], ["O", "4a", 0.1048, 0.7521, 0.1965], ["O", "4a", 0.1295, 0.4466, 0.8708], ["O", "4a", 0.1356, 0.9726, 0.0822], ["O", "4a", 0.1542, 0.2028, 0.9781], ["O", "4a", 0.2195, 0.4987, 0.0285], ["O", "4a", 0.2206, 0.0453, 0.2437]], "relaxed_in": "r²SCAN", "starting_structure": "a calculated one from the Materials Project"}, "ground_state": {"method": "r²SCAN", "program": "our DFT code", "energy_above_hull_meV_per_atom": 0, "magnetic_order": "none"}, "notes_on_the_results": {"notes": ["VASP then ran HSE06 on three of the defect's structures and on the perfect cell, with the atoms held. Those are the states that were stable in r²SCAN or might become so, with any other spin that lay lowest in PBEsol but that neither of the two could hold, and the hybrid hasn't tested any other charge. The valence-band top is the perfect cell's highest level, moved by r²SCAN's step from its k-point to the true top, and the gap of 3.2 eV is HSE06's by our DFT code. These values leave out spin–orbit coupling, which narrows the ground state's gap by 0.02 eV.", "The study in r²SCAN has these doubts. An electron traps itself beside it by 0.32 eV, and in the perfect crystal by 0.31 eV, so the defect hardly binds it, and the energy and levels at a charge of +5 aren't counted. Whether a charge more negative than +4 is stable isn't known, since that turns on an energy that this method can't give. The hybrid ran only on its structures, so a level beside a charge of +5 isn't settled here either.", "As the Fermi level rises through the gap, the defect's charge seems to go from +6 to +5, then +4, then +3, then +2, then +1, then 0. (+6/+5) isn't settled: at a charge of +5, the study in r²SCAN, with self-interaction taken out, traps its electron, and the hybrid binds it less than that study does, and by under 0.6 eV if at all, on a structure from that study. (+5/+4) isn't settled: at a charge of +5, the study in r²SCAN, with self-interaction taken out, traps its electron, and the hybrid binds it less than that study does, and by under 0.6 eV if at all, on a structure from that study. (+4/+3) isn't settled: at a charge of +4, a further electron may well be held like the one before it, but this method can't show by how much. (+3/+2) isn't settled: at a charge of +3, a further electron may well be held like the one before it, but this method can't show by how much. (+2/+1) isn't settled: at a charge of +2, a further electron may well be held like the one before it, but this method can't show by how much. (+1/0) isn't settled: at a charge of +1, a further electron may well be held like the one before it, but this method can't show by how much. It isn't known whether the defect can turn negative.", "Counting from the valence-band top, the study from r²SCAN's energies, in the same gap, has (+6/+5) at 2.90 eV; (+5/+4) not settled; (+4/+3) not settled; (+3/+2) not settled; (+2/+1) not settled; (+1/0) not settled. That study's energy at a charge of +5 isn't plain r²SCAN's, whose self-interaction tends to spread a carrier. The trapped electron's energy is taken from its orbital, as calculated in the same structure without that carrier. Not all of that study's levels are settled.", "At a charge of +6, it has 4 O at 1.72 to 2.03 Å, and one Na atom has moved 1.5 Å away from it.", "At a charge of +6, HSE06 leaves a force of 0.9 eV/Å, net of any in the perfect cell, on an atom, so that state might gain up to some tenths of an eV by relaxing. With self-interaction taken out, the study in r²SCAN traps an electron 0.31 eV from the conduction-band bottom, at a charge of +5. Methods can differ by half an eV or more on such a carrier, even on one structure.", "Where W has a partly filled d or f shell, its levels are less sure, since its structures and spins come from semilocal functionals, and a hybrid too can misplace such a shell. At a charge of +6 the correction for the cell's size is 0.1 eV. It takes the charge as a point, and hasn't been tested here at so high a charge, so what rests on that state is less sure than usual.", "These further numbers aren't settled. A state at a charge of +5 isn't counted, since a carrier is bound less than in r²SCAN with its self-interaction taken out. If it is counted, then by HSE06's own states, at +6 and +5, (+6/+5) lies 0.22 eV below the conduction-band bottom."], "on_the_method": {"known_error": "This sort of defect wasn't checked systematically, but donors' levels deeper than 0.1 eV were 0.3 eV from measured ones on average, and anion vacancies' 0.5 eV."}}, "run_times": {"this_property": ["Our DFT code, r²SCAN single point (52 atoms, 12 k-points): 44 s on 4 vCPUs (AMD EPYC).", "Our DFT code, HSE06 single point (52 atoms, 18 k-points): 5.4 min on 32 vCPUs (AMD EPYC).", "Our DFT code, r²SCAN single point with band energies (52 atoms, 30 k-points, bands at 4 k-points): 25 s on 16 vCPUs (AMD EPYC).", "Our DFT code, r²SCAN DFPT Γ-point phonons, permittivity and Born charges with their ground state (52 atoms, 30 k-points, further k-points of its own for the field's response): 9.4 min on 16 vCPUs (AMD EPYC).", "pydefect, finite-size charge corrections, 28 runs: 2 to 7 s each on 4 vCPUs, summing to 98 s.", "Its runs, timed or not, include those on the perfect crystal, and the semilocal search for the defect's structures."]}}